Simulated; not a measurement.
{"formula": "Sc2NiAu", "space_group": "Fm-3m", "property": "optical response and colour of a metal", "method": {"name": "r²SCAN", "program": "dft", "known_error": "In our tests on 21 metals, its reflectance near 633 nm missed the measured one by 4 percentage points in the median, but by 19 to 28 in copper, TiN and AuAl₂, and in an earlier test by 38 in VN."}, "notes": ["The spectrum is that of independent particles, without local fields or spin–orbit coupling. The free electrons' damping isn't calculated, but taken as 0.1 eV. The transitions between bands are smeared by 0.1 eV, and their lifetimes, which would smooth peaks and dips, are left out.", "A reflectance is a flat surface's at normal incidence, and the colour is that of its mirror reflection in daylight. They and ε are means over polarisations. The film is free-standing and has that mean ε, and the sunlight is AM1.5G. The sphere is far smaller than the wavelength, and a value for a range is a mean over photon energy. The dip is the lowest clear local minimum from 390 to 750 nm, and its place is only rough.", "r²SCAN puts the filled d bands of Au too high, so any transitions from them begin too low, in a true metal by some tenths of an eV.", "The lowest plasmon is taken as the first energy at which ε₁ rises through zero with an ε₂ under 2, or under 5 if that zero is sharp. The strongest peak of energy loss can lie far higher. Over 8 eV ε₁ often grazes zero, so the plasmon can be many eV wide, and another zero could have counted. Its energy hasn't been tested against measurement."], "structure": {"cell": {"a": 6.556}, "sites": [["Sc", "8c", 0.25, 0.25, 0.25], ["Ni", "4a", 0, 0, 0], ["Au", "4b", 0.5, 0.5, 0.5]], "relaxed_in": "r²SCAN", "starting_structure": "a calculated one from the Alexandria database"}, "values": {"unscreened_plasma_energy_of_free_electrons_eV": 6.22, "lowest_plasmon_eV": 12.31, "interband_onset_eV": null, "reflectance_percent": {"450 nm": 37, "550 nm": 40, "633 nm": 40, "650 nm": 40}, "permittivity_at_633_nm": {"ε1": 0.05, "ε2": 8.6}, "dip_in_reflectance": {"wavelength_nm": 400, "reflectance_percent": 29}, "interband_ε2": {"0.5 eV": 15, "0.75 eV": 8.0, "1 eV": 5.9, "1.25 eV": 4.0, "1.5 eV": 4.5, "2 eV": 8.2, "3 eV": 6.5, "5 eV": 11}, "colour_CIELAB": {"L*": 69, "a*": -1, "b*": 3, "C*": 3}, "sunlight_absorbed_by_an_opaque_piece_percent": 41, "daylight_through_a_10_nm_film_percent": 43, "absorption_of_a_small_sphere_in_water_um2_per_um3": {"400 to 700 nm": 23, "700 to 1350 nm": 11}, "mean_interband_ε2_from_800_to_2500_nm": 6.5}, "ground_state": {"method": "r²SCAN", "program": "dft", "energy_above_hull_meV_per_atom": 45, "magnetic_order": "none"}, "notes_on_the_results": {"notes": ["The mean ε₁ first rises through zero at 1.95 eV, but with an ε₂ of 8.6 that is too damped to count as a plasmon. The lowest zero that is sharp, or has little loss, is the plasmon at 12.31 eV.", "Up to 8 eV, the mean ε₂ of the transitions between bands has 5 peaks, of which the lowest in energy and the most prominent are 9.3 at 2.2 eV, 12 at 3.6 eV, 11 at 5.0 eV and 7.6 at 7.4 eV. It is already over 1 at 0.3 eV, the lowest energy that is looked at, so no onset is given. A clear window, in which it stays under 1 just above the plasmon, is looked for only where the plasmon lies under 5 eV.", "Between 0.5 and 5 eV, a small sphere of it in water absorbs with its most prominent peak at 4.24 eV, where its cross-section for each volume is 56 μm² per μm³ and ε is −0.72 + 6.9i. The sphere's plasmon needs ε₁ near −3.5 and a small ε₂."]}, "run_times": {"this_property": ["r²SCAN single point with independent-particle optics (4 atoms, 1,024 k-points, 68 bands, k·p interpolation between the k-points): 30 s on 4 vCPUs (Intel Xeon)."]}}